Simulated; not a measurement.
{"formula": "Sr2Pd", "space_group": "Pnma", "property": "surface energy and work function", "of": {"face": "(1 0 1)", "terminations": ["Sr, with Pd at 0.62 Å beneath it as cut", "Sr, with SrPd at 0.26 Å beneath it as cut"]}, "method": {"name": "r²SCAN on a slab", "program": "dft", "known_error": "In our r²SCAN tests, work functions were 0.2 eV too low on average and up to 0.7 (37 faces of 16 crystals), and five elements' mean surface energies within 21% of measurement; compounds' are untested."}, "notes": ["The surface stress is rough: in our test on one face of a metal, it went from 0.8 to 1.9 N/m with the mesh and the thickness.", "The cut breaks 19.5 Sr–Sr (3.79 to 4.09 Å) and 14.6 Sr–Pd (3.11 to 3.67 Å) bonds per nm², for the two new faces together.", "The slab's two sides differ, so its energy and stress are their means, and any pair of numbers is in the order of the terminations.", "The slab is bare and stoichiometric. A learned potential (PET-OMat) chose its cut and starting positions, from which r²SCAN relaxed it, with its middle held. A reconstruction may have been missed, and no other thickness was tried."], "caution": "Some of these results are doubtful; see the notes after them.", "structure": {"cell": {"a": 8.36, "b": 4.778, "c": 9.829}, "sites": [["Sr", "4c", 0.0189, 0.25, 0.1675], ["Sr", "4c", 0.1489, 0.25, 0.5685], ["Pd", "4c", 0.2611, 0.25, 0.8804]], "relaxed_in": "r²SCAN", "starting_structure": "a calculated one from the Materials Project", "slab": {"atoms": 24, "thickness_A": 12.7, "surface_cell": {"a": 4.78, "b": 12.9, "gamma": 90.0}}}, "values": {"mean_surface_energy_J_per_m2": 0.4, "work_function_eV": [2.51, 2.45], "mean_tensile_surface_stress_averaged_over_directions_N_per_m": 1.0, "outer_atoms_move_out_from_slab_middle_A": [{"Sr": 0.39}, {"Sr": -0.1}]}, "ground_state": {"method": "r²SCAN", "program": "dft", "energy_above_hull_meV_per_atom": 51, "magnetic_order": "none"}, "notes_on_the_results": {"notes": ["Relaxing moves Sr atoms by up to 2.4 Å, so the values are of a face that has rearranged, and may no longer end as it was cut.", "Another cut of this face gives 0.46 J/m², as the mean of its two sides.", "The remaining notes are on the crystal's structure and ground state.", "Another structure of this formula, one from Alexandria in space group C2/m, lies 39 meV per atom below the crystal."]}, "run_times": {"this_property": ["The learned potential PET-OMat, first guess at the structure, which DFT may not use (12 atoms): 11 s on 4 vCPUs (AMD EPYC).", "The learned potential PET-OMat, screening and relaxations of candidate slabs, 3 runs (at most 112 atoms): from 36 s (1 face) to 5.7 min (13 faces) on 16 vCPUs (AMD EPYC), summing to 7.2 min.", "r²SCAN relaxation in a fixed cell, 6 runs (24 atoms, cell with vacuum): from 39 s (32 k-points, 4 steps) to 64 s (40 k-points, 6 steps) on 16 vCPUs (AMD EPYC), summing to 5.1 min.", "r²SCAN single point, 9 runs: from 19 s (12 atoms, 588 k-points) to 59 s (24 atoms, 60 k-points, cell with vacuum) on 16 vCPUs (AMD EPYC), summing to 5.8 min.", "Together these used 4.8 vCPU-hours.", "These runs were for 6 cuts of its faces together."]}}